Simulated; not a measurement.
{"material": "amorphous SiO₂/largely crystalline HfO₂ with an oxide layer of 50% Ga and 50% Ti", "family": "dipole layers between amorphous silica and largely crystalline hafnia", "design": {"dopant": "Ga", "codopant": "Ti", "share": 50}, "added_cations_1e14_per_cm2": {"Ga": 3.63, "Ti": 3.63}, "method": "Learned potentials made this structure. NEP89 quenched the two films, and PET-MAD relaxed them, and then, with every mass set to 25 u, melted the middle of the stack at 5000 K, held it at 3200 K for 4.5 ps, cooled it to 1400 K in 9 ps and then to 100 K, and relaxed it. r²SCAN at 500 eV (PAW, Γ point, dipole correction) then relaxed it for up to 12 steps, towards 0.12 eV/Å. Atoms tagged 0 stayed where the potentials put them, and those tagged 2 moved as one body. The undoped stacks' and crystalline oxides' values were calculated beforehand in the DFT code, with the same PAW files. A threshold shift is the vacuum step of a blank, which is the same stack with a layer of HfO₂, less this stack's.", "check_against_measurements": "This method missed its check: for six elements, differences between mean shifts were 0.32 V off, where 0.25 was allowed and predicting no change gives 0.44. That supports a large change's direction, and not its size. The other quantities are unchecked. No measured shift was compared for Ga. Measured with Ti alone, in other stacks: about +0.25 V for 1 nm of its oxide (Maeng et al., Applied Physics Letters 96, 082905, 2010).", "limits": "There is no silicon channel, gate metal or fixed charge, and the layer was put at the interface by hand. The potentials have no explicit long-range electrostatics. PET-MAD's energies favour large dipoles more than r²SCAN's do, so it probably exaggerates differences between layers. The slab's free faces can set its gap. The melt's height is fixed by an assumed volume for each oxide, which the added thickness mostly repeats.", "note": "This is one small glass. Its step scatters from glass to glass by 0.6 to 1.2 V, depending on the layer, so only the mean of many is a prediction. A state's shares are as the DFT code divides it among the atoms, and another division would give other shares.", "zero_of_the_shifts": "The blank only adds HfO₂ to HfO₂, which should shift nothing, yet its vacuum step lies 0.26 ± 0.05 V from that of the stack with no layer, for an unknown cause. So the zero of these shifts is unsure by about that much, and those from the blank were mostly more negative than the measured ones.", "threshold_shift_of_all_cells_V": {"mean": 0.102, "standard_error": 0.063, "cells": 127, "mean_from_the_stack_with_no_layer": 0.364}, "r2SCAN": {"vacuum_step_hafnia_less_silica_eV": -2.24, "slab_gap_eV": 3.107, "highest_filled_state_shares": {"Si": 0.02, "O": 0.95, "Hf": 0.0, "Ga": 0.01, "Ti": 0.02}, "lowest_empty_state_shares": {"Si": 0.01, "O": 0.21, "Hf": 0.01, "Ga": 0.01, "Ti": 0.77}, "threshold_shift_V": 0.098, "largest_force_left_eV_per_angstrom": 0.084, "dopants": {"Ga": {"effective_coordination_number": 4.17, "oxygen_bond_angstrom": 1.866, "share_of_its_oxygens_on_Si": 0.31, "share_of_its_oxygens_on_Hf": 0.62}, "Ti": {"effective_coordination_number": 4.28, "oxygen_bond_angstrom": 1.866, "share_of_its_oxygens_on_Si": 0.4, "share_of_its_oxygens_on_Hf": 0.47}}, "Si_O_Si_bridges": 39, "oxygens_on_one_Si": 18, "O_O_bonds": 0}, "structure_from_the_learned_potentials": {"cell_angstrom": [10.5, 10.5, 29.0], "elements": "Si Si O O O Si O Si Si O O Si O O Si O O O O O O Si O O Si Si Si Si O O O Si O O O O Si O Si O O O O O Si O O O Si O O Si O Si O O Si O O O Si O Si O O O O O Si O Si O Hf O Hf O O O O O O O O O Hf Hf Hf Hf O O O O O O O Hf Hf Hf O O O O O Hf Hf O O O O Hf O Hf O O O Hf O Hf Hf O Hf O O Hf O O O O Hf Hf Hf O Hf O O O O O Hf O Hf O O O Ga O Ti Ti O O O Ga O O Ga O O O O Ti O O O Ti O Ga", "tags": "1101001110111000010010110100001001100010000000110111110001011111001110111111111111212121212221121122212222212222121221221212122121211121211112221111111111111111111111", "positions_angstrom": [[7.391, 4.953, 13.141], [5.734, 7.51, 9.644], [6.332, 1.3, 5.322], [4.359, 0.209, 14.934], [5.314, 8.679, 8.53], [4.929, 1.329, 6.176], [7.042, 0.998, 13.335], [7.319, 3.38, 10.466], [5.212, 6.452, 14.703], [9.841, 3.925, 7.049], [5.838, 2.651, 10.192], [9.521, 9.131, 18.563], [0.893, 3.899, 11.472], [1.359, 10.039, 5.569], [8.41, 9.022, 7.516], [3.289, 8.158, 5.749], [5.456, 6.79, 6.545], [6.005, 5.752, 13.485], [3.045, 9.826, 7.762], [9.927, 9.384, 7.087], [4.512, 6.59, 10.145], [8.284, 3.799, 7.511], [4.528, 1.731, 12.287], [8.667, 0.892, 15.446], [10.483, 0.13, 6.214], [0.689, 0.957, 12.919], [7.74, 1.018, 6.096], [6.879, 6.454, 7.24], [4.402, 2.863, 6.256], [0.426, 1.409, 7.084], [3.038, 2.593, 10.264], [3.821, 6.833, 6.528], [3.861, 0.31, 5.486], [8.339, 10.081, 19.073], [8.617, 5.949, 13.31], [8.003, 7.577, 6.911], [0.567, 2.962, 7.475], [3.082, 6.84, 8.006], [1.393, 2.698, 10.497], [7.867, 2.301, 7.083], [8.279, 9.181, 9.108], [9.19, 0.723, 5.343], [6.716, 6.516, 8.859], [3.444, 5.372, 5.902], [4.472, 10.071, 8.535], [1.948, 3.514, 6.901], [1.043, 1.371, 11.378], [4.367, 0.307, 10.009], [2.856, 9.693, 6.131], [9.126, 8.384, 11.514], [8.317, 2.342, 11.252], [3.444, 5.815, 9.199], [6.539, 8.14, 10.867], [7.494, 7.235, 16.335], [8.104, 3.951, 9.103], [0.556, 2.949, 9.093], [3.469, 4.04, 6.851], [1.667, 10.27, 13.454], [7.447, 10.14, 6.878], [7.232, 7.682, 17.926], [8.192, 1.004, 12.144], [9.588, 0.546, 12.838], [1.572, 5.364, 11.638], [0.696, 6.595, 12.093], [3.98, 4.497, 8.356], [5.157, 0.792, 7.709], [2.198, 5.553, 10.148], [7.559, 10.451, 11.136], [4.458, 1.839, 10.635], [7.414, 4.981, 6.815], [7.937, 8.966, 10.671], [1.07, 7.447, 17.798], [7.584, 6.424, 19.578], [2.37, 5.263, 19.665], [7.375, 1.288, 19.265], [4.25, 4.854, 18.123], [0.393, 9.966, 18.788], [4.07, 5.406, 15.204], [7.728, 2.477, 17.662], [3.944, 2.267, 17.775], [7.487, 4.854, 18.228], [9.463, 7.878, 19.666], [2.359, 9.586, 23.669], [2.443, 0.097, 19.771], [2.357, 2.902, 22.144], [0.765, 1.317, 19.566], [5.857, 8.151, 22.149], [0.168, 7.134, 15.968], [4.108, 6.748, 21.663], [5.85, 5.44, 20.034], [9.359, 9.582, 23.674], [7.607, 9.27, 21.857], [2.357, 1.526, 23.616], [9.381, 5.325, 19.77], [5.82, 2.664, 19.841], [4.11, 0.237, 23.241], [2.888, 9.135, 14.626], [9.33, 3.821, 18.261], [2.358, 6.776, 23.619], [0.608, 9.269, 21.854], [0.61, 6.749, 21.662], [4.078, 10.267, 17.933], [0.607, 4.02, 21.851], [5.858, 2.903, 22.144], [7.609, 0.235, 23.242], [2.355, 4.334, 23.67], [7.606, 6.75, 21.663], [7.651, 3.625, 14.117], [4.106, 1.498, 21.66], [7.608, 5.486, 23.242], [0.61, 1.498, 21.658], [9.358, 2.902, 22.143], [9.32, 2.381, 19.832], [5.859, 4.331, 23.673], [5.759, 0.088, 19.922], [4.107, 5.486, 23.244], [7.609, 1.498, 21.659], [5.775, 9.138, 18.456], [0.608, 5.485, 23.241], [9.358, 6.773, 23.616], [2.427, 3.808, 18.086], [4.108, 4.02, 21.856], [4.143, 7.834, 18.155], [9.358, 8.152, 22.148], [7.352, 8.569, 15.428], [4.111, 9.272, 21.852], [9.358, 1.522, 23.612], [2.216, 3.785, 15.964], [2.359, 8.152, 22.146], [4.083, 1.22, 19.547], [0.609, 0.237, 23.24], [6.2, 6.365, 15.993], [2.39, 9.064, 18.302], [0.736, 2.409, 17.936], [5.857, 9.58, 23.678], [5.944, 7.914, 20.077], [9.358, 4.332, 23.671], [2.408, 2.638, 19.943], [4.08, 6.416, 19.583], [2.315, 7.811, 20.027], [0.681, 6.349, 19.483], [5.859, 1.52, 23.611], [7.608, 4.02, 21.854], [5.855, 6.771, 23.619], [4.889, 1.05, 16.634], [9.566, 8.856, 16.957], [5.376, 1.358, 13.847], [0.53, 3.434, 15.334], [9.974, 8.331, 14.435], [9.399, 3.458, 16.182], [7.138, 4.55, 11.562], [9.688, 7.288, 12.797], [2.704, 5.149, 12.816], [6.434, 0.347, 17.476], [5.84, 4.128, 18.668], [8.864, 6.382, 16.337], [1.981, 7.226, 14.875], [4.51, 7.883, 14.4], [2.101, 9.449, 16.343], [7.83, 2.451, 15.618], [5.828, 2.264, 15.449], [0.718, 2.229, 13.986], [0.581, 4.922, 17.913], [2.429, 5.444, 14.562], [0.483, 5.22, 14.881], [8.843, 9.588, 15.318]]}, "structure_after_r2SCAN": {"cell_angstrom": [10.5, 10.5, 29.0], "elements": "Si Si O O O Si O Si Si O O Si O O Si O O O O O O Si O O Si Si Si Si O O O Si O O O O Si O Si O O O O O Si O O O Si O O Si O Si O O Si O O O Si O Si O O O O O Si O Si O Hf O Hf O O O O O O O O O Hf Hf Hf Hf O O O O O O O Hf Hf Hf O O O O O Hf Hf O O O O Hf O Hf O O O Hf O Hf Hf O Hf O O Hf O O O O Hf Hf Hf O Hf O O O O O Hf O Hf O O O Ga O Ti Ti O O O Ga O O Ga O O O O Ti O O O Ti O Ga", "tags": "1101001110111000010010110100001001100010000000110111110001011111001110111111111111212121212221121122212222212222121221221212122121211121211112221111111111111111111111", "positions_angstrom": [[7.284, 5.082, 12.998], [5.729, 7.507, 9.642], [6.332, 1.3, 5.322], [4.253, 0.312, 14.798], [5.314, 8.679, 8.53], [4.929, 1.329, 6.176], [7.008, 1.073, 13.308], [7.278, 3.408, 10.419], [5.15, 6.618, 14.502], [9.841, 3.925, 7.049], [5.816, 2.666, 10.118], [9.441, 9.335, 18.318], [0.88, 3.906, 11.454], [1.359, 10.039, 5.569], [8.41, 9.022, 7.516], [3.289, 8.158, 5.749], [5.456, 6.79, 6.545], [5.875, 5.844, 13.289], [3.045, 9.826, 7.762], [9.927, 9.384, 7.087], [4.506, 6.588, 10.144], [8.284, 3.799, 7.511], [4.469, 1.819, 12.197], [8.622, 1.061, 15.394], [10.483, 0.13, 6.214], [0.633, 1.024, 12.88], [7.74, 1.018, 6.096], [6.879, 6.454, 7.24], [4.402, 2.863, 6.256], [0.426, 1.409, 7.084], [3.009, 2.608, 10.19], [3.821, 6.833, 6.528], [3.861, 0.31, 5.486], [8.303, 10.336, 18.822], [8.493, 6.086, 13.23], [8.003, 7.577, 6.911], [0.567, 2.962, 7.475], [3.082, 6.84, 8.006], [1.38, 2.716, 10.472], [7.867, 2.301, 7.083], [8.279, 9.181, 9.108], [9.19, 0.723, 5.343], [6.716, 6.516, 8.859], [3.444, 5.372, 5.902], [4.472, 10.071, 8.535], [1.948, 3.514, 6.901], [0.984, 1.409, 11.348], [4.348, 0.314, 10.002], [2.856, 9.693, 6.131], [9.134, 8.496, 11.459], [8.273, 2.402, 11.247], [3.444, 5.815, 9.189], [6.524, 8.158, 10.866], [7.482, 7.442, 16.084], [8.104, 3.951, 9.103], [0.556, 2.949, 9.093], [3.469, 4.04, 6.851], [1.616, 10.318, 13.314], [7.447, 10.14, 6.878], [7.17, 7.952, 17.656], [8.141, 1.057, 12.107], [9.528, 0.609, 12.838], [1.544, 5.374, 11.576], [0.634, 6.581, 12.021], [3.98, 4.497, 8.356], [5.157, 0.792, 7.709], [2.166, 5.561, 10.092], [7.501, 10.497, 11.115], [4.431, 1.872, 10.548], [7.414, 4.981, 6.815], [7.897, 9.013, 10.652], [1.008, 7.538, 17.593], [7.461, 6.684, 19.31], [2.32, 5.46, 19.445], [7.257, 1.476, 18.995], [4.191, 5.062, 17.878], [0.324, 10.151, 18.547], [4.008, 5.642, 15.113], [7.431, 2.802, 17.455], [3.949, 2.487, 17.59], [7.327, 5.179, 17.929], [9.376, 8.103, 19.434], [2.269, 9.8, 23.387], [2.337, 0.305, 19.528], [2.267, 3.116, 21.862], [0.675, 1.545, 19.199], [5.766, 8.365, 21.867], [0.15, 7.26, 15.753], [4.017, 6.962, 21.381], [5.767, 5.63, 19.787], [9.268, 9.796, 23.392], [7.517, 9.484, 21.575], [2.266, 1.74, 23.334], [9.229, 5.574, 19.521], [5.724, 2.873, 19.627], [4.019, 0.451, 22.959], [2.822, 9.198, 14.439], [9.075, 4.139, 17.991], [2.267, 6.99, 23.337], [0.517, 9.483, 21.572], [0.52, 6.962, 21.38], [3.956, 10.466, 17.684], [0.517, 4.233, 21.569], [5.767, 3.117, 21.862], [7.518, 0.449, 22.96], [2.265, 4.548, 23.388], [7.516, 6.964, 21.381], [7.541, 3.754, 13.964], [4.016, 1.712, 21.378], [7.518, 5.7, 22.96], [0.52, 1.712, 21.376], [9.268, 3.116, 21.861], [9.265, 2.616, 19.453], [5.769, 4.545, 23.391], [5.671, 0.271, 19.661], [4.017, 5.7, 22.963], [7.519, 1.712, 21.377], [5.662, 9.324, 18.164], [0.518, 5.699, 22.96], [9.268, 6.987, 23.335], [2.423, 3.996, 17.875], [4.018, 4.234, 21.574], [4.051, 8.025, 17.879], [9.268, 8.366, 21.866], [7.365, 8.75, 15.141], [4.02, 9.486, 21.57], [9.267, 1.736, 23.33], [2.294, 3.908, 15.795], [2.268, 8.366, 21.865], [3.991, 1.388, 19.318], [0.518, 0.451, 22.958], [6.192, 6.572, 15.745], [2.282, 9.242, 18.074], [0.874, 2.416, 17.422], [5.767, 9.794, 23.396], [5.84, 8.123, 19.794], [9.268, 4.546, 23.389], [2.286, 2.834, 19.663], [4.013, 6.608, 19.316], [2.236, 7.999, 19.773], [0.597, 6.489, 19.262], [5.768, 1.734, 23.329], [7.518, 4.234, 21.572], [5.765, 6.985, 23.337], [4.775, 1.244, 16.431], [9.52, 9.025, 16.732], [5.305, 1.421, 13.725], [0.552, 3.383, 15.435], [9.964, 8.448, 14.252], [9.288, 3.59, 16.025], [7.072, 4.629, 11.442], [9.648, 7.339, 12.685], [2.706, 5.175, 12.719], [6.34, 0.539, 17.238], [5.768, 4.287, 18.39], [8.828, 6.546, 16.203], [1.929, 7.312, 14.643], [4.49, 8.055, 14.163], [1.967, 9.524, 16.123], [7.724, 2.603, 15.421], [5.703, 2.425, 15.25], [0.709, 2.237, 14.02], [0.494, 4.927, 17.815], [2.377, 5.49, 14.452], [0.484, 5.264, 14.938], [8.855, 9.778, 15.074]]}, "run_times": ["melt and quench of 2 cells with the learned potential PET-MAD, 64 runs (166 atoms): 3,446 to 5,649 s each on 4 vCPUs (AMD EPYC).", "r²SCAN relaxation, 128 runs (166 atoms): 92 to 744 s each on 16 vCPUs (AMD EPYC, Intel Xeon).", "HSE06 single point, 4 runs (166 atoms): 446 to 1,304 s each on 16 vCPUs (AMD EPYC, Intel Xeon)."]}